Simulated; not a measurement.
{"formula": "KInBr3", "space_group": "P-3", "property": "point defect", "of": {"defect": "K vacancy", "site_is_one_of": [["K", "2c", 0, 0, 0.2379], ["K", "2d", "1/3", "2/3", 0.3714]]}, "method": {"name": "r²SCAN+rVV10 supercell at one k-point, searched from several starting structures in PBEsol, corrected for its size, and set against HSE06's band edges", "program": "VASP 6.6.1, with our DFT code for the band edges and the permittivity, and pydefect 0.10.1 for the correction"}, "notes": ["Charges from +3 to −1 were calculated, in a supercell of 60 atoms whose images lie 13.7 Å apart. There, at one mean-value k-point, away from Γ, VASP relaxed twelve defect structures with PBEsol, and then, with r²SCAN+rVV10, the best at each charge that the defect held. A relaxation stops, often at its first step in the second functional, once it is predicted to gain under 4 meV more in the first or 8 meV in the second, and that gain is counted. One that runs out of steps may have up to 50 meV left. The size correction (after Kumagai and Oba) uses a static permittivity of 6.9 to 7.7 by axis.", "The remaining notes are on the crystal's structure and ground state.", "The gap of a halide in r²SCAN+rVV10 is typically 25 to 35% too narrow, by our tests."], "caution": "Some of these results are doubtful; see the notes after them.", "structure": {"cell": {"a": 8.469, "c": 10.733}, "sites": [["K", "2c", 0, 0, 0.2379], ["K", "2d", "1/3", "2/3", 0.3714], ["In", "2d", "1/3", "2/3", 0.7428], ["In", "2d", "1/3", "2/3", 0.997], ["Br", "6g", 0.086, 0.3898, 0.1243], ["Br", "6g", 0.0956, 0.3811, 0.6193]], "relaxed_in": "r²SCAN+rVV10", "starting_structure": "a calculated one from the Materials Project"}, "values": {"stable_charges": null, "transition_levels": null, "formation_energy_with_fermi_level_at_valence_band_top_eV": null, "formation_energy_with_fermi_level_in_mid_gap_eV": null}, "ground_state": {"method": "r²SCAN+rVV10", "program": "our DFT code", "energy_above_hull_meV_per_atom": 0, "magnetic_order": "none"}, "notes_on_the_results": {"notes": ["The band edges are HSE06's, by our DFT code, 3.3 eV apart. Aligned by the mean electrostatic potential, HSE06's valence-band top lies 0.30 eV below r²SCAN+rVV10's, and its conduction-band bottom 0.24 eV above r²SCAN+rVV10's, whose gap is 2.79 eV with the supercell's settings. Unless it is said below, a deep level stays put while those edges move, so its depth changes by that edge's shift.", "The defect's levels aren't settled, since at a charge of +3 and +1 the whole cell rearranged. Started from the same rearrangement, the perfect supercell gains nothing that matters in PBEsol, so the rearrangement is the defect's own, and reaches too far for this cell.", "The study goes on without counting those runs of the defect, so none of the numbers below is settled. That leaves no calculated state at a charge of +3 and +1, though one there may be stable. It may lie far lower, so any formation energy below may be far too high, and any charge beyond those that were calculated is a guess. As the Fermi level rises through the gap, the defect's charge goes from 0 to −1. (0/−1) isn't settled: at a charge of 0, the search for a trapped hole found only one that has at most a quarter of its orbital on any one atom, and whose depth this method can't give. Such a carrier can still be a small polaron that one atom shares with its neighbours. By r²SCAN or r²SCAN+rVV10, with the self-interaction taken out, most that we examined had over two thirds of their orbital on seven atoms. It isn't known whether the defect can turn positive.", "At a charge of −1, its 6 nearest Br (at first 3.24 to 3.29 Å away) move about 0.05 Å inwards.", "Formation energy, not settled: 0.59 eV with the Fermi level in mid-gap (2.00 eV or less at the valence-band top and −1.07 eV at the conduction-band bottom), under the conditions of growth that favour the defect most, with a chemical potential, counted from the element at 0 K, of −2.89 eV for K, in equilibrium with solid InBr₃ from the Materials Project. Under the conditions that favour it least, it costs 0.40 eV more. Where the energy is below zero, the defect would form until it had moved the Fermi level.", "At a charge of +3 and +1 at least one starting structure didn't settle, or rearranged the whole cell, and is left out. It didn't settle on every site, so a lower one may have been missed.", "These further numbers aren't settled. States at a charge of +3 and +1 aren't counted, since the whole cell rearranged. If they are counted, then by r²SCAN+rVV10's own states, at +3, +1 and −1, (+3/+1) lies 0.54 eV above the valence-band top, and (+1/−1) lies 1.16 eV above the valence-band top. At a charge of 0 the search for a trapped hole found one that is bound by 0.97 eV, but only 22% of it lies on its leading atom. The distortion that traps the hole costs 0.77 eV, so that its light would peak at 1.58 eV."], "on_the_method": {"known_error": "This sort of defect wasn't checked systematically, but donors' levels deeper than 0.1 eV were 0.4 eV from measured ones on average, and anion vacancies' 0.6 eV; formation energies were 0.5 eV off for Schottky and Frenkel pairs, nearly all in halides, and a like calculation of neutral oxygen vacancies was 0.8 eV off."}}, "run_times": {"this_property": ["Our DFT code, r²SCAN single point (20 atoms, 18 k-points): 10 s on 4 vCPUs (AMD EPYC).", "Our DFT code, r²SCAN single point (20 atoms, 72 k-points): 9 s on 16 vCPUs (AMD EPYC).", "Our DFT code, r²SCAN single point with band energies, 2 runs (20 atoms, 18 k-points): 9 s (bands at 14 k-points) and 15 s (bands at 37 k-points) on 16 vCPUs (AMD EPYC).", "Our DFT code, r²SCAN single point with band energies (20 atoms, 18 k-points, bands at 7 k-points): 14 s on 4 vCPUs (AMD EPYC).", "Our DFT code, HSE06 single point (20 atoms, 18 k-points): 53 s on 32 vCPUs (AMD EPYC).", "Our DFT code, r²SCAN single point with band energies (20 atoms, 36 k-points, bands at 4 k-points): 13 s on 4 vCPUs (AMD EPYC).", "Our DFT code, r²SCAN DFPT Γ-point phonons, permittivity and Born charges with their ground state (20 atoms, 24 k-points, further k-points of its own for the field's response): 55 s on 16 vCPUs (AMD EPYC).", "pydefect, finite-size charge corrections, 28 runs: 2 to 4 s each on 4 vCPUs, summing to 63 s.", "Its runs, timed or not, include those on the perfect crystal, and any on an element, but not those behind its hull of competing phases."]}}